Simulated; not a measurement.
{"formula": "La2Au3InGa4", "space_group": "P-4m2", "property": "Bader charges", "method": {"name": "r²SCAN, with Bader's analysis of the density", "program": "our DFT code", "known_error": "In our tests on over 100 crystals, our DFT code's and VASP's mean charges of an element differed by 0.01 e in the median, and by about 0.3 e at most, in perchlorates, where our DFT code's match a calculation with all the electrons."}, "notes": ["Sites are numbered by element in the order of the structure's list, and are given only where an element's atoms differ by 0.05 e or more.", "A Bader charge is not an oxidation state: in a salt it's usually smaller, and in an alloy it also counts how the atoms share the space.", "Our own script averages the atoms' charges, and gives any maximum of the density on a bond between two like atoms of a non-metal or metalloid to those atoms.", "Electrons between the atoms, as in an electride, count as an atom's unless the density has a maximum there.", "The values leave out spin–orbit coupling."], "values": {"mean_charges_e": {"La": 1.6, "Au": -1.26, "In": 0.06, "Ga": 0.13}, "charges_of_unlike_sites_e": {"Au1": -1.07, "Au2": -1.36, "Ga1": 0.33, "Ga2": 0.32, "Ga3": -0.06}, "mean_basin_volumes_Å3": {"La": 22.9, "Au": 26.0, "In": 21.8, "Ga": 16.9}}, "structure": {"cell": {"a": 4.42, "c": 10.909}, "sites": [["La", "2g", 0, 0.5, 0.2587], ["Au", "1a", 0, 0, 0], ["Au", "2g", 0, 0.5, 0.625], ["In", "1b", 0.5, 0.5, 0], ["Ga", "1c", 0.5, 0.5, 0.5], ["Ga", "1d", 0, 0, 0.5], ["Ga", "2g", 0, 0.5, 0.8548]], "relaxed_in": "r²SCAN", "starting_structure": "a calculated one from the Alexandria database"}, "ground_state": {"method": "r²SCAN", "program": "our DFT code", "energy_above_hull_meV_per_atom": 3, "magnetic_order": "none"}, "run_times": {"this_property": ["Our DFT code, r²SCAN single point with Bader charges (10 atoms, 384 k-points): 45 s on 4 vCPUs (AMD EPYC)."]}}